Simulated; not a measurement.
{"formula": "Sr3IrZn", "space_group": "Pmmn", "property": "electric field gradients and quadrupole couplings", "method": {"name": "r²SCAN", "program": "dft", "known_error": "These runs use's own PAW data, which differ from the ground state's."}, "notes": ["The gradients are for atoms at rest. Vzz is the tensor's principal value of largest size. A coupling is the size of eQVzz/h, for the isotope's tabulated quadrupole moment Q (Stone, IAEA, INDC(NDS)-0833, 2021). A site's number counts its element's sites in the structure's order.", "Spin–orbit coupling is left out, which can move the gradients at and beside Ir. In our tests it moved some heavy elements' by next to nothing, and Bi's in Bi₂Se₃ by over half."], "caution": "Some of these results are doubtful; see the notes after them.", "structure": {"origin_choice": 2, "cell": {"a": 4.51, "b": 9.996, "c": 7.091}, "sites": [["Sr", "2a", 0.25, 0.25, 0.255], ["Sr", "4e", 0.25, 0.0588, 0.7117], ["Ir", "2b", 0.25, 0.75, 0.443], ["Zn", "2b", 0.25, 0.75, 0.0961]], "relaxed_in": "r²SCAN", "starting_structure": "a calculated one from the Alexandria database"}, "values": {"sites": {"Sr1": {"Vzz_1e21_V_per_m2": 9.09, "asymmetry": 0.14, "isotope": "87Sr", "quadrupole_coupling_size_MHz": 67.0, "highest_NQR_line_MHz": 11.2}, "Sr2": {"Vzz_1e21_V_per_m2": 3.99, "asymmetry": 0.41, "isotope": "87Sr", "quadrupole_coupling_size_MHz": 29.4, "highest_NQR_line_MHz": 4.83}, "Ir": {"Vzz_1e21_V_per_m2": 11.1, "asymmetry": 0.07, "Vzz_axis": "along a", "isotope": "191Ir", "quadrupole_coupling_size_MHz": 219, "highest_NQR_line_MHz": 110}, "Zn": {"Vzz_1e21_V_per_m2": -6.01, "asymmetry": 0.26, "isotope": "67Zn", "quadrupole_coupling_size_MHz": 17.7, "highest_NQR_line_MHz": 5.25}}}, "ground_state": {"method": "r²SCAN", "program": "dft", "energy_above_hull_meV_per_atom": 74, "magnetic_order": "none"}, "notes_on_the_results": {"notes": ["By Löwdin's projections in the DFT code, Ir's d orbitals hold 8.40 electrons, and dxy + dx²−y² − (dxz + dyz)/2 − dz² is −0.04, with z along the axis of Vzz. These counts move charge from anions to cations, so they compare only between sites with like neighbours, and to about 0.03 electron. A positive imbalance makes Vzz more positive, but uneven p orbitals, which aren't counted, often outweigh it.", "The gradient at Ir is less sure than the known error says.", "At Sr1, Sr2 and Zn, a coarser mesh of k-points may change the gradient by up to a quarter, or by 0.04 × 10²¹ V/m² where it is small."]}, "run_times": {"this_property": ["r²SCAN single point with electric field gradients (10 atoms, 1,260 k-points): 2.5 min on 4 vCPUs (Intel Xeon).", "r²SCAN single point with electric field gradients on a coarser k-mesh as a check (10 atoms, 600 k-points): 2.1 min on 4 vCPUs (Intel Xeon).", "r²SCAN single point (10 atoms, 288 k-points): 49 s on 4 vCPUs (AMD EPYC).", "Together these used 22 vCPU-minutes."]}}